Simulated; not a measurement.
{"title": "The residual resistivity of NiSi (MnP type) with Ti on sites of Ni, 12.0 for each 100 of all its sites, which is 24% of its Ni sites", "composition, at.%": {"Ni": 38.0, "Si": 50.0, "Ti": 12.0}, "the perfect crystal": "NiSi (MnP type), Pnma (62)", "series": ["The residual resistivity of NiSi (MnP type) with Ti on sites of Ni", "The residual resistivity of NiSi (MnP type) with defects, about 12 for each 100 of all the crystal's sites", "The residual resistivity of silicides with Ti on sites of the other element, about 12 for each 100 of all the crystal's sites"], "method": "The Kubo–Greenwood formula, summed by our own script on the levels and velocities of plane-wave PAW DFT in VASP 6.6.1, in r²SCAN, PBEsol and LDA, all on structures that PBEsol relaxed at 400 eV on 2×2×2 k-points. Each method has one self-consistent run on each cell, on 8 other inequivalent k-points, at 400 eV, with a Gaussian smearing of 0.1 eV and the PBE PAW datasets Si, Ti_pv and Ni. These cells have no spin, since PBEsol, begun with parallel moments, had kept none over 0.15 μB by the end of its relaxation, though its iterations can lose weak ones. A periodic cell conducts perfectly by itself, so each one's conductivity, as a mean over directions, was summed with an added scattering rate η of 0.1 to 0.5 eV (a Lorentzian's half width), and fitted to 1/(ρ + aη) + cη. The result is the cells' mean ρ, and the extrapolation is our own. The atoms are at rest, so it leaves out phonons, as well as grain boundaries, surfaces, spin–orbit coupling and localisation beyond the cell.", "structures found by": "Three supercells of different shapes each had 96 Ni and 96 Si sites. In each, 23 random Ni atoms were replaced by Ti. Each cell was shaken and relaxed on the learned potential PET-MAD, and PBEsol then relaxed its atoms and its cell. The disorder is frozen in, and wasn't annealed. We didn't calculate whether the crystal would hold so much, or would hold it in this form, so a real film may instead have other defects, clusters or a second phase.", "our tests": "We compared about 680 of our results with about 3 defects for each 100 sites, in PBEsol, with the dilute limit by another method and program, which they needn't match exactly. In hosts with ample carriers, about 530 defects with no spin gave a median of 0.99 times that limit, with four fifths between 0.78 and 1.22 times, and all between 0.3 and 2.5. Another 70 weak scatterers, whose limit is under 5 µΩ·cm, gave 0.8 to 2.3 times, and 34 that were run with spin 0.2 to 1.9. In semimetals and other hosts with few carriers, 46 gave 0.1 to 3.3 times. That leaves out the cases that we call unresolved and ten whose guests lay in another place, and no larger amount was compared. The functionals share these errors, so their spread is no bound on them.", "lab check": "This method narrowly passed its lab check on crystals. r²SCAN (or PBEsol, for three with moments) was off by a factor of 1.32 on average, where our limit for passing is 1.35, against the measured residual resistivities of 21 crystals with 2 to 26% of vacancies or solutes. It gave 0.6 to 1.3 times the measured value, but 3.5 times for one nitride whose perfect crystal is unstable. It put in the right order all ten pairs that differ only in amount, and whose measured values differ by over 20%. None had interstitials or exchanged atoms, and none was of NiAl, TiN, Ru, Mo, Rh or Ir.", "doubts": ["Some of these results are doubtful; see the notes after them."], "results": {"r²SCAN": {"the residual resistivity, in µΩ·cm": 200, "the same from each cell alone, µΩ·cm": [197, 197, 207], "the same from η of 0.2 to 0.6 eV, µΩ·cm": 200, "the same for the perfect crystal, which should give zero, µΩ·cm": 0.9, "states at the Fermi level, per eV and atom": 0.42, "the perfect crystal's states there": 0.26}, "PBEsol": {"the residual resistivity, in µΩ·cm": 190, "the same from each cell alone, µΩ·cm": [189, 187, 196], "the same from η of 0.2 to 0.6 eV, µΩ·cm": 190, "the same for the perfect crystal, which should give zero, µΩ·cm": 1.0, "states at the Fermi level, per eV and atom": 0.46, "the perfect crystal's states there": 0.27}, "LDA": {"the residual resistivity, in µΩ·cm": 189, "the same from each cell alone, µΩ·cm": [187, 185, 194], "the same from η of 0.2 to 0.6 eV, µΩ·cm": 189, "the same for the perfect crystal, which should give zero, µΩ·cm": 0.9, "states at the Fermi level, per eV and atom": 0.46, "the perfect crystal's states there": 0.27}}, "the methods' range, as % of their mean": 6, "the resistivity over the number of defects for each 100 of all the sites, µΩ·cm": {"r²SCAN": 17, "PBEsol": 16, "LDA": 16}, "each element's rough share of the states at the Fermi level within the atoms' spheres, in r²SCAN, %": {"Ni": 52, "Si": 14, "Ti": 34}, "the relaxed cells, in PBEsol": {"density, g/cm³": 5.5, "the perfect crystal's density, g/cm³": 6.09, "swelling over the perfect crystal with as many sites, % by volume (unsure by 0.5 points or more)": 7.3, "the largest principal strain of any cell against the perfect crystal, at equal volumes, % (unsure by up to 2 points)": 9.9, "rms move of the atoms from their sites, Å": 0.35, "shortest and typical distance from an atom of the first element to the nearest of the second, Å": {"Ti–Ti": [2.61, 2.85], "Ti–Ni": [2.47, 2.68], "Ti–Si": [2.39, 2.48], "Ni–Ni": [2.4, 2.62], "Ni–Si": [2.17, 2.28], "Si–Si": [2.37, 2.55]}}, "the first cell": {"vectors, Å": [[0.116, 6.167, -12.044], [-11.037, -6.058, -5.853], [-11.159, 6.071, 6.066]], "atoms, Å": [["Si", -15.54, 0.84, -5.44], ["Si", -14.95, 2.32, -2.53], ["Si", -11.86, 2.27, -0.09], ["Si", -12.8, 0.78, -3.37], ["Si", -15.63, 0.64, 0.5], ["Si", -14.77, 8.04, -8.61], ["Si", -11.95, 8.38, -6.19], ["Si", -12.68, 6.85, -9.32], ["Si", -15.63, 3.99, -11.76], ["Si", -14.59, 5.33, -8.5], ["Si", -11.89, 5.42, -6.24], ["Si", -12.74, 3.75, -9.17], ["Si", -15.72, 3.89, -5.25], ["Si", -14.89, 5.37, -2.57], ["Si", -12.24, 5.45, -0.35], ["Si", -12.78, 3.69, -3.21], ["Si", -15.79, 3.96, 0.45], ["Si", -3.85, -0.72, -2.75], ["Si", -11.98, 11.58, -6.24], ["Si", -12.4, 4.12, 2.54], ["Si", -15.1, 6.72, -5.14], ["Si", -3.59, 2.49, -8.66], ["Si", -12.07, 8.44, -0.55], ["Si", -12.86, 6.9, -3.38], ["Si", -9.92, -2.18, -5.42], ["Si", -9.38, -0.79, -2.64], ["Si", -6.48, -0.81, -0.75], ["Si", -7.14, -2.26, -3.45], ["Si", -9.94, 0.86, -11.61], ["Si", -9.32, 2.37, -8.51], ["Si", -6.55, 2.41, -6.64], ["Si", -7.35, 0.78, -9.18], ["Si", -10.12, 0.55, -5.29], ["Si", -9.14, 2.16, -2.33], ["Si", -6.64, 2.24, -0.51], ["Si", -7.3, 0.76, -3.13], ["Si", -10.06, 6.62, -11.48], ["Si", -9.26, 8.46, -8.49], ["Si", -6.48, 8.39, -6.77], ["Si", -7.38, 7.0, -9.27], ["Si", -10.0, 3.81, -11.52], ["Si", -9.42, 5.34, -8.49], ["Si", -6.58, 5.29, -6.5], ["Si", -7.43, 3.84, -9.18], ["Si", -10.1, 3.92, -5.35], ["Si", -9.23, 5.52, -2.7], ["Si", -6.45, 5.41, -0.46], ["Si", -7.27, 3.97, -3.27], ["Si", -10.47, 3.95, 0.86], ["Si", -9.38, 5.41, 3.46], ["Si", -17.62, 5.37, -12.3], ["Si", -7.31, 3.8, 2.57], ["Si", -10.01, 6.8, -5.53], ["Si", -9.3, 8.37, -2.61], ["Si", -17.64, 2.37, -6.18], ["Si", -7.25, 6.85, -3.27], ["Si", -10.12, 7.16, 0.18], ["Si", -20.34, 2.33, -2.36], ["Si", -17.49, 2.09, -0.15], ["Si", -18.38, 0.78, -3.1], ["Si", -10.07, 10.12, -5.43], ["Si", -20.35, 5.44, -8.32], ["Si", -17.77, 5.21, -6.17], ["Si", -18.39, 3.86, -8.94], ["Si", -4.41, 0.85, -5.78], ["Si", -3.6, 2.37, -2.39], ["Si", -12.09, -3.74, -6.51], ["Si", -1.82, 0.68, -3.27], ["Si", -4.62, 0.58, 0.16], ["Si", -14.85, 2.31, -14.4], ["Si", -12.02, 2.32, -12.46], ["Si", -12.73, 0.75, -15.16], ["Si", -4.4, 3.83, -11.83], ["Si", -3.66, 5.3, -8.76], ["Si", -11.89, -0.62, -12.47], ["Si", -1.5, 3.99, -9.53], ["Si", -4.45, 4.02, -5.86], ["Si", -15.02, -0.64, -8.43], ["Si", -12.14, -0.88, -6.09], ["Si", -12.87, -2.0, -8.88], ["Si", -15.78, -2.2, -5.37], ["Si", -14.9, -0.7, -2.57], ["Si", -11.97, 5.23, -12.25], ["Si", -12.97, -2.26, -3.07], ["Si", -4.56, 6.72, -5.85], ["Si", -14.76, 2.33, -8.45], ["Si", -11.98, 2.11, -5.93], ["Si", -12.95, 0.85, -9.19], ["Si", -9.94, -5.27, -5.57], ["Si", -9.06, 2.47, -14.53], ["Si", -6.66, 2.68, -12.53], ["Si", -18.34, 6.95, -9.06], ["Si", -9.97, -2.24, -11.56], ["Si", -9.14, -0.88, -8.62], ["Si", -6.4, -0.33, -6.41], ["Si", -18.34, 3.81, -3.3], ["Ti", -13.69, 0.86, -0.98], ["Ti", -16.42, 6.84, -7.36], ["Ti", -13.92, 2.48, 1.32], ["Ti", -13.7, 3.8, -6.79], ["Ti", -13.6, 9.86, -7.34], ["Ti", -10.99, 0.67, -7.7], ["Ti", -5.59, 2.25, -10.26], ["Ti", -8.28, 2.27, -4.85], ["Ti", -5.51, 2.42, -4.15], ["Ti", -8.57, 2.33, 0.98], ["Ti", -5.69, 5.34, -10.26], ["Ti", -10.85, 3.87, -1.68], ["Ti", -8.48, 5.4, 1.05], ["Ti", -8.21, 8.5, -4.96], ["Ti", -16.61, 2.32, -10.1], ["Ti", -16.62, 5.33, -9.9], ["Ti", -2.7, 2.47, -4.87], ["Ti", -11.14, -3.67, -9.89], ["Ti", -13.92, -3.85, -4.78], ["Ti", -11.22, -3.76, -4.03], ["Ti", -11.15, -0.66, -10.07], ["Ti", -13.93, 2.36, -10.92], ["Ti", -7.94, -2.21, -6.88], ["Ni", -16.55, 0.71, -1.71], ["Ni", -13.93, 2.38, -4.69], ["Ni", -10.91, 2.24, -3.88], ["Ni", -11.14, 2.12, 2.09], ["Ni", -13.62, 6.82, -6.95], ["Ni", -16.43, 3.87, -7.57], ["Ni", -13.79, 5.32, -10.74], ["Ni", -11.08, 5.19, -9.98], ["Ni", -16.61, 3.86, -1.72], ["Ni", -13.67, 5.13, -4.67], ["Ni", -11.13, 5.46, -4.01], ["Ni", -13.91, 3.83, -1.09], ["Ni", -5.19, 3.69, -14.08], ["Ni", -13.98, 5.39, 1.11], ["Ni", -11.08, 5.84, 1.84], ["Ni", -5.3, 0.98, -7.99], ["Ni", -13.78, 8.59, -4.79], ["Ni", -11.04, 8.34, -4.1], ["Ni", -13.82, 6.97, -1.19], ["Ni", -10.89, 3.8, -13.78], ["Ni", -8.17, -0.61, -4.74], ["Ni", -5.59, -0.51, -4.19], ["Ni", -8.31, 4.06, -13.07], ["Ni", -8.29, 2.36, -10.74], ["Ni", -8.38, 0.71, -7.06], ["Ni", -11.05, 0.76, -1.67], ["Ni", -8.38, 0.46, -0.99], ["Ni", -10.98, 6.96, -7.74], ["Ni", -5.66, 2.1, 1.77], ["Ni", -8.32, 6.82, -7.11], ["Ni", -11.05, 3.66, -7.54], ["Ni", -8.29, 5.38, -10.71], ["Ni", -8.43, 3.91, -7.03], ["Ni", -8.22, 5.39, -4.86], ["Ni", -5.59, 5.36, -4.22], ["Ni", -8.23, 4.03, -1.19], ["Ni", -10.93, 9.94, -7.6], ["Ni", -16.71, -0.57, -4.01], ["Ni", -8.34, 10.07, -7.13], ["Ni", -11.07, 6.83, -1.91], ["Ni", -8.24, 6.9, -1.12], ["Ni", -11.06, 6.8, 4.19], ["Ni", -19.38, 2.25, -4.66], ["Ni", -16.73, 2.21, -3.96], ["Ni", -19.29, 0.85, -0.91], ["Ni", -10.98, 9.92, -1.95], ["Ni", -19.31, 5.42, -10.58], ["Ni", -19.43, 3.78, -6.9], ["Ni", -5.39, 0.93, -1.96], ["Ni", -2.72, 0.58, -1.14], ["Ni", -5.47, 6.7, -8.01], ["Ni", -13.75, 0.66, -13.06], ["Ni", -5.42, 3.89, -8.01], ["Ni", -2.76, 5.37, -10.96], ["Ni", -10.87, -0.44, -15.96], ["Ni", -2.53, 3.97, -7.25], ["Ni", -5.5, 3.75, -1.81], ["Ni", -13.82, -0.66, -10.75], ["Ni", -14.0, -2.0, -6.87], ["Ni", -16.51, 3.99, -13.92], ["Ni", -13.95, -0.84, -4.68], ["Ni", -11.25, -0.92, -3.88], ["Ni", -13.78, 4.04, -13.04], ["Ni", -16.52, 1.01, -7.65], ["Ni", -11.05, 2.26, -10.12], ["Ni", -13.77, 0.79, -6.92], ["Ni", -10.79, 1.0, -13.84], ["Ni", -8.23, -3.9, -4.68], ["Ni", -16.66, 2.11, 1.98], ["Ni", -8.11, 0.92, -12.99], ["Ni", -10.83, -2.15, -7.66], ["Ni", -8.31, -0.71, -10.78], ["Ni", -16.79, 5.5, -3.96]]}, "notes_on_the_results": {"doubts": ["In the relaxation up to 15% of a cell's atoms on sites moved by over 0.6 Å, so the lattice has partly rebuilt itself, and the name says only how it began.", "A cell changed its shape by 10%, which a film's surroundings might not allow."]}, "run_times": ["relaxations with the learned potential PET-MAD, and not DFT, 4 runs (192 atoms): 35 to 119 s each on 4 vCPUs (AMD EPYC, Intel Xeon).", "PBEsol test for moments, in VASP, 4 runs (192 atoms): 892 to 2,520 s each on 32 vCPUs (AMD EPYC, Intel Xeon).", "PBEsol relaxation, in VASP, 8 runs (192 atoms): 704 to 4,986 s each on 32 vCPUs (AMD EPYC, Intel Xeon).", "r²SCAN single point with optical matrix elements, in VASP, 6 runs (192 atoms): 1,381 to 3,385 s each on 32 vCPUs (AMD EPYC, Intel Xeon).", "PBEsol single point with optical matrix elements, in VASP, 6 runs (192 atoms): 1,241 to 3,086 s each on 32 vCPUs (AMD EPYC, Intel Xeon).", "LDA single point with optical matrix elements, in VASP, 6 runs (192 atoms): 884 to 2,503 s each on 32 vCPUs (AMD EPYC, Intel Xeon)."]}